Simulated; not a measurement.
{"formula": "Na2Tl3AgBr6", "space_group": "C2/m", "property": "orbital make-up of the electronic states", "method": {"name": "r²SCAN+rVV10, with Löwdin's projections of the states", "program": "our DFT code", "known_error": "In our tests on 61 crystals, our DFT code and VASP agreed within 0.05 eV on a centre and 1 point on a share nine times in ten, but another choice of orbitals often changes a share by 10 to 60% of itself, and typically moves a centre by 0.1 eV, or by 0.3 for an early metal's d and 0.7 for a metal's p."}, "notes": ["Our DFT code projects the states on free atoms' orbitals, made orthogonal by Löwdin's method, and our own script averages over energy, so counts and shares are approximate.", "A shell's centre is the mean energy of the middle 80% of its filled states, over all its element's atoms, and its marks are the means around their 10% and 90% points. Its count includes its share of the bonds, so a formally empty shell has one too.", "Energies are from the valence-band top, and states are counted down to −12 eV, or −17 for Tl 6s, Tl 6p and Br 4p. A shell may have gaps between its marks, so its centre is a mean and needn't be a level. Weight in a distant band can pull a mark far out, and the centre too.", "The shares of the highest filled and the lowest empty state are means over any states that are degenerate with them. Those within 0.3 eV can differ, since a flatter band nearby can outweigh that state.", "The rest of the states lies in shells that aren't named, such as most elements' outer s, or in no orbital, as between the atoms. Most metals' empty p shells aren't projected on, so their neighbours' counts and shares take in part of that weight.", "These states are calculated without spin–orbit coupling, which would split Br 4p and Tl 6p.", "The remaining notes are on the crystal's structure and ground state.", "r²SCAN+rVV10 puts Cu's and Ag's filled d levels too high, so such a compound's gap is typically 1 to 2 eV too narrow, and can close.", "With spin–orbit coupling a gap in r²SCAN+rVV10 is usually too narrow, so it needn't be nearer the real one than the gap without."], "values": {"filled_shells": {"Tl 6s": {"electrons_per_atom": 1.9, "centre_eV": -4.03, "lower_mark_eV": -5.4, "upper_mark_eV": -0.8}, "Tl 6p": {"electrons_per_atom": 0.8, "centre_eV": null, "lower_mark_eV": null, "upper_mark_eV": -1.5}, "Ag 4d": {"electrons_per_atom": 9.9, "centre_eV": -2.12, "lower_mark_eV": -3.2, "upper_mark_eV": -0.6}, "Br 4p": {"electrons_per_atom": 5.5, "centre_eV": -2.21, "lower_mark_eV": -3.7, "upper_mark_eV": -0.9}}, "shares_within_0.3_eV_of_the_valence_band_top_percent": {"Br 4p": 58, "Ag 4d": 28, "Tl 6s": 12, "Tl 6p": 2, "the rest": 1}, "shares_within_0.3_eV_of_the_conduction_band_bottom_percent": {"Tl 6p": 72, "Br 4p": 13, "Tl 6s": 1, "the rest": 15}, "shares_of_the_highest_filled_state_percent": {"Br 4p": 61, "Ag 4d": 24, "Tl 6s": 15}, "shares_of_the_lowest_empty_state_percent": {"Tl 6p": 75, "Br 4p": 13, "the rest": 12}}, "structure": {"cell": {"a": 19.456, "b": 4.299, "c": 8.972, "beta": 107.38}, "sites": [["Na", "4i", 0.3355, 0, 0.1656], ["Tl", "2a", 0, 0, 0], ["Tl", "4i", 0.3314, 0, 0.6604], ["Ag", "2c", 0, 0, 0.5], ["Br", "4i", 0.1539, 0, 0.6033], ["Br", "4i", 0.175, 0, 0.0676], ["Br", "4i", 0.4953, 0, 0.2751]], "relaxed_in": "r²SCAN+rVV10", "starting_structure": "a calculated one from the Alexandria database"}, "ground_state": {"method": "r²SCAN+rVV10", "program": "our DFT code", "energy_above_hull_meV_per_atom": 37, "magnetic_order": "none"}, "notes_on_the_results": {"notes": ["Part of Tl 6p lies far down, among the s bands, which pull its lower mark down to −14.4 eV, and can pull its centre too, which comes out at −4.55 eV, so neither is given as a value."]}, "run_times": {"this_property": ["Our DFT code, r²SCAN+rVV10 single point with density of states (12 atoms, 108 k-points, 1,183-point k-mesh for the density of states): 49 s on 16 vCPUs (Intel Xeon)."]}}